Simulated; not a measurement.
{"fragment": "C2H6", "formula": "C2H6", "face": "ZrSi₂(021)", "about": "Part of a network of reactions for the thermal atomic layer deposition of ZrSi2 on itself. The slab was cut from the crystal at rev-vdW-DF2's lattice (a = 3.698, b = 14.789, c = 3.674 Å), and is 8.9 Å thick, with its lowest 56% of atoms held and Si outermost. In rev-vdW-DF2 it had the lowest surface energy, by only 2.8%, of 36 endings of 9 low-index faces that aren't polar, each in its smallest cell, at chemical potentials midway between those of the film's equilibria with its two neighbouring solids. In rev-vdW-DF2's tests of this slab with Cl, CO and an adatom, a finer k-mesh than the energies' moved an energy of adsorption by up to 0.02 eV (1.3%), a wider cell (where the site was the same) by 0.03 eV (2.3%), and more held layers by 0.10 eV (7.1%), where the percentages are of those energies' mean size. By rev-vdW-DF2's static energies this ending would take up more Si even at the film's Si-poor limit, so a lone fragment here binds to a face that would probably be partly covered.", "method": "Plane-wave PAW DFT. rev-vdW-DF2 made the structures and vibrations, from starts that learned potentials proposed, and r²SCAN+rVV10, optB88-vdW and RPBE are single points on those structures. optB88-vdW is close kin to rev-vdW-DF2, so their agreement shows little, and RPBE has no dispersion, so it binds large fragments too weakly. A star marks what is adsorbed. Each fragment is alone in its cell on a clean face, where a film that grows is crowded and rough. Energies are electronic, with no zero-point energy unless they say so. The slab is Zr18Si36, with its lowest 30 atoms held, in a cell of 0.92 nm² by 27.5 Å, with a dipole correction. Its k-mesh is 2×2 shifted for structures and 3×3 for energies, which are extrapolated from a Gaussian smearing of 0.2 eV. Each energy had a search for lower electronic states. rev-vdW-DF2's also tested for a magnet, and the other methods have spin only where it found one. Free molecules and solids were relaxed in rev-vdW-DF2 too, in cells and meshes of their own, and each method has one cutoff for them and the slab. Atoms count as bonded within 1.22 times the sum of their covalent radii plus 0.1 Å, and hollows of different stacking aren't told apart. Wavenumbers are with the slab held still, so by the reduced mass the stretch of a bond to one of its atoms is too low, by up to about half where that atom is much the lighter.", "search": "The learned potential PET-MAD relaxed 40 starts, which were made by docking it at random sites. It then tried 16 changes to the lowest. Another learned potential relaxed 96 more starts. DFT relaxed 5 of the proposed structures.", "known_errors": ["Against 9 binding energies of H, O and small molecules on Ru, Rh and Ir, derived from measurements, the mean absolute error was 0.33 eV (29% of the mean size) in rev-vdW-DF2, 0.49 (43%) in r²SCAN+rVV10, 0.33 (29%) in optB88-vdW and 0.29 (25%) in RPBE. In rev-vdW-DF2, all of them were too strong. RPBE's error is mostly that of NH₃ and two alkanes, which it binds too weakly or not at all. In rev-vdW-DF2, 7 differences between them of over 0.2 eV (0.61 on average) were 25% off, and 100% had the right sign. So rev-vdW-DF2 missed our pass mark (0.2 eV and 25%, with differences under 50% off and 85% right in sign). Trends between faces are barely tested. No measured case had a halogen, a precursor or a large ligand, or was on Mo or a compound.", "A random 75 early fragments were searched again, about three times as hard and from another seed. In rev-vdW-DF2 that found a state over 0.1 eV lower (3% of a mean formation energy) in 6 of them, by at most 0.8 eV. The larger ones among them had had about 50 to 65 starts on PET-MAD, where later ones have 112."], "adsorption_energy_eV": {"reaction": "C2H6(g) → C2H6*", "rev-vdW-DF2": -0.2, "r²SCAN+rVV10": -0.21, "optB88-vdW": -0.26, "RPBE": 0.12, "range": "0.38 eV, 192% of their mean size (0.06 eV without RPBE)", "signs": "differ, but only by RPBE's"}, "formation_energy_eV": {"reaction": "2 CH4(g) → C2H6* + H2(g)", "rev-vdW-DF2": 0.51, "r²SCAN+rVV10": 0.59, "optB88-vdW": 0.45, "RPBE": 0.94, "range": "0.49 eV, 79% of their mean size (0.14 eV without RPBE)", "signs": "agree"}, "desorption": {"about": "Whole, by detailed balance with an ideal gas, assuming that every collision sticks with no barrier, on 15 sites a nm². It may react sooner. The adsorbate's atoms vibrate harmonically on a rigid slab, with imaginary modes and those under 50 cm⁻¹ raised to that, which understates the entropy of what is loosely bound.", "°C": [200, 300, 400], "rev-vdW-DF2_zero_point_change_on_adsorbing_eV": 0.01, "free_energy_of_adsorption_at_10_Pa_eV": {"rev-vdW-DF2": [0.73, 0.92, 1.1], "r²SCAN+rVV10": [0.73, 0.91, 1.09], "optB88-vdW": [0.68, 0.86, 1.04]}, "log10_rate_constant_per_s": {"rev-vdW-DF2": [12.0, 12.2, 12.3], "r²SCAN+rVV10": [11.9, 12.1, 12.2], "optB88-vdW": [11.4, 11.7, 11.9], "range": [0.6, 0.5, 0.4]}, "unbound_at_this_structure_or_too_weakly_bound_for_a_rate_in": ["RPBE"]}, "in_rev-vdW-DF2": {"bonded": "no bond to the slab", "bonds_to_the_slab_Å": "none, and the nearest contact is 3.26 Å", "own_bonds_Å": {"C1–H2": 1.1, "C1–H3": 1.1, "C1–H4": 1.1, "C1–C5": 1.52, "C5–H6": 1.1, "C5–H7": 1.1, "C5–H8": 1.1}, "bader_charge_e": -0.04, "bader_charges_e": {"C1": 0.03, "H2": -0.01, "H3": -0.02, "H4": -0.02, "C5": 0.03, "H6": -0.04, "H7": -0.01, "H8": -0.01}, "work_function_eV": {"clean": 4.95, "with_it": 4.83}, "largest_move_of_a_slab_atom_Å": 0.01, "wavenumbers_cm-1": "13 38 53 61 69 94 302 793 797 986 1170 1177 1356 1366 1434 1441 1447 1448 2909 2931 2969 2981 3003 3008", "structure_Å": "C1 0.00 0.00 3.26; H2 -0.58 -0.01 4.19; H3 0.83 -0.71 3.38; H4 -0.66 -0.39 2.46; C5 0.51 1.40 2.93; H6 1.10 1.40 1.99; H7 -0.32 2.11 2.78; H8 1.16 1.80 3.72"}, "run_times": ["a search for a fragment's poses with the learned potential PET-MAD (62 atoms): 150 s on 16 vCPUs (AMD EPYC).", "relaxations with a learned potential, and not DFT (62 atoms): 16 s on one shared H100.", "rev-vdW-DF2 relaxation of a slab, 6 runs (54 to 62 atoms): 18 to 194 s each on 16 vCPUs (AMD EPYC, Intel Xeon).", "rev-vdW-DF2 single point on a slab, with a search for lower electronic states, 3 runs (54 to 62 atoms): 10 to 330 s each on 16 vCPUs (AMD EPYC, Intel Xeon).", "r²SCAN+rVV10 single point on a slab, with a search for lower electronic states, 2 runs (54 to 62 atoms): 94 to 227 s each on 16 vCPUs (Intel Xeon).", "optB88-vdW single point on a slab, with a search for lower electronic states, 2 runs (54 to 62 atoms): 37 to 75 s each on 16 vCPUs (Intel Xeon).", "RPBE single point on a slab, with a search for lower electronic states, 2 runs (54 to 62 atoms): 26 to 42 s each on 16 vCPUs (AMD EPYC, Intel Xeon).", "rev-vdW-DF2 force constants of an adsorbate by finite differences in the DFT code, 2 runs (62 atoms): 197 to 284 s each on 16 vCPUs (AMD EPYC, Intel Xeon)."]}